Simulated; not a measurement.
{"formula": "CaYAu2", "space_group": "P4/mmm", "property": "Bader charges", "method": {"name": "r²SCAN, with Bader's analysis of the density", "program": "our DFT code", "known_error": "In our tests on over 100 crystals, our DFT code's and VASP's mean charges of an element differed by 0.01 e in the median, and by about 0.3 e at most, in perchlorates, where our DFT code's match a calculation with all the electrons."}, "notes": ["A Bader charge is not an oxidation state: in a salt it's usually smaller, and in an alloy it also counts how the atoms share the space.", "Our own script averages the atoms' charges, and gives any maximum of the density on a bond between two like atoms of a non-metal or metalloid to those atoms.", "Electrons between the atoms, as in an electride, count as an atom's unless the density has a maximum there.", "The values leave out spin–orbit coupling."], "caution": "The crystal's structure or ground state is in some doubt; see the notes after the results.", "values": {"mean_charges_e": {"Ca": 1.38, "Y": 1.72, "Au": -1.55}, "mean_basin_volumes_Å3": {"Ca": 13.3, "Y": 15.9, "Au": 31.5}}, "structure": {"cell": {"a": 5.103, "c": 3.539}, "sites": [["Ca", "1a", 0, 0, 0], ["Y", "1c", 0.5, 0.5, 0], ["Au", "2e", 0, 0.5, 0.5]], "relaxed_in": "r²SCAN", "starting_structure": "a calculated one from the Alexandria database"}, "ground_state": {"method": "r²SCAN", "program": "our DFT code", "energy_above_hull_meV_per_atom": 37, "magnetic_order": "none"}, "notes_on_the_results": {"notes": ["The remaining notes are on the crystal's structure and ground state.", "Another structure of this formula, one from Alexandria in space group P4/mmm too but with its atoms arranged differently, lies 6 meV per atom below the crystal."]}, "run_times": {"this_property": ["Our DFT code, r²SCAN single point with Bader charges (4 atoms, 2,106 k-points): 19 s on 4 vCPUs (Intel Xeon)."]}}